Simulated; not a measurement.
{"formula": "As2Te2S", "space_group": "P-1", "property": "Seebeck coefficient against doping and temperature", "of": {"carriers": "holes"}, "method": {"name": "Boltzmann equation at a constant relaxation time, on r²SCAN's bands with spin–orbit coupling and without rVV10", "program": "The DFT code and BoltzTraP2 26.3.1", "known_error": "In our tests on 18 doped crystals with gaps under 1 eV in r²SCAN, it missed 76 measured coefficients by 24 μV/K in the median, and nine in ten by under 100."}, "notes": ["BoltzTraP2 interpolated the bands from 504 k-points that symmetry leaves distinct, and misses further points near the edges by about 1 meV.", "The undoped values hang on the gap, and the coefficient above all on the assumption that electrons and holes have the same relaxation time. At 300 K they hold only for a perfect crystal, since a real one's defects can outnumber so few carriers.", "Each mass is that of one parabolic band with as many holes and the same conductivity or Seebeck coefficient. Those are of the holes alone, and count the undoped crystal's own among them.", "The values without an axis are for grains of all orientations side by side. In so low a symmetry the axes are the conductivity's principal ones, which are found anew at each doping and temperature.", "While one sign of carrier conducts, the coefficient depends on how the relaxation time changes with energy, and not on its length. The second set of values has scattering in proportion to the density of states, which in doped crystals missed measurements by more, nearly always falling short, and sometimes had the wrong sign.", "The highest power factor is sought among the dopings of 10¹⁷ to 10²¹ per cm³ that give the coefficient the carriers' own sign, and leave the Fermi level within 0.5 eV of the gap.", "Doping only moves the Fermi level in the static crystal's bands, which is crude at 10²¹ per cm³. Phonon drag and polarons are left out, and whether the crystal can be so doped or so heated isn't calculated."], "caution": "Some of these results are doubtful; see the notes after them.", "structure": {"cell": {"a": 6.094, "b": 6.685, "c": 7.64, "alpha": 80.08, "beta": 79.14, "gamma": 77.26}, "sites": [["As", "2i", 0.0673, 0.2429, 0.2349], ["As", "2i", 0.3547, 0.7342, 0.1245], ["Te", "2i", 0.2194, 0.2193, 0.8892], ["Te", "2i", 0.399, 0.3708, 0.3314], ["S", "2i", 0.2, 0.9068, 0.361]], "relaxed_in": "r²SCAN+rVV10", "starting_structure": "a calculated one from the Alexandria database"}, "values": {"net_doping_per_cm3": [1e+18, 1e+19, 1e+20, 1e+21], "seebeck_coefficient_microvolt_per_K": {"300 K": [519, 322, 139, 39], "600 K": [-72, 370, 222, 78], "900 K": [-200, -67, 249, 113]}, "seebeck_coefficient_with_scattering_by_density_of_states_microvolt_per_K": {"300 K": [472, 276, 93, 4], "600 K": [-194, 284, 157, 16], "900 K": [-243, -164, 162, 41]}, "seebeck_coefficient_by_axis_microvolt_per_K": {"best conducting": {"300 K": [507, 310, 128, 47], "600 K": [-230, 367, 208, 83], "900 K": [-292, -187, 239, 111]}, "second": {"300 K": [545, 348, 162, 24], "600 K": [274, 368, 240, 62], "900 K": [133, 226, 253, 102]}, "third": {"300 K": [524, 327, 143, 43], "600 K": [15, 387, 236, 103], "900 K": [-54, 85, 288, 154]}}, "conductivity_over_relaxation_time_1e18_per_ohm_m_s": {"300 K": [0.033, 0.33, 3.2, 19], "600 K": [0.11, 0.29, 2.6, 17], "900 K": [0.89, 0.79, 2.2, 15]}, "conductivity_over_relaxation_time_by_axis_1e18_per_ohm_m_s": {"best conducting": {"300 K": [0.065, 0.64, 5.8, 32], "600 K": [0.21, 0.49, 4.3, 29], "900 K": [2.0, 1.6, 3.5, 25]}, "second": {"300 K": [0.027, 0.27, 2.9, 18], "600 K": [0.089, 0.3, 2.7, 16], "900 K": [0.47, 0.56, 2.3, 15]}, "third": {"300 K": [0.0091, 0.091, 0.88, 5.9], "600 K": [0.029, 0.083, 0.76, 5.7], "900 K": [0.2, 0.2, 0.69, 5.6]}}, "undoped_seebeck_coefficient_microvolt_per_K": {"300 K": -381, "600 K": -251, "900 K": -213}, "undoped_seebeck_coefficient_with_scattering_by_density_of_states_microvolt_per_K": {"300 K": -574, "600 K": -308, "900 K": -249}, "undoped_seebeck_coefficient_by_axis_microvolt_per_K": {"best conducting": {"300 K": -617, "600 K": -379, "900 K": -300}, "second": {"300 K": 222, "600 K": 152, "900 K": 119}, "third": {"300 K": -368, "600 K": -161, "900 K": -69}}, "undoped_conductivity_over_relaxation_time_1e18_per_ohm_m_s": {"300 K": 0.00063, "600 K": 0.12, "900 K": 0.91}, "undoped_conductivity_over_relaxation_time_by_axis_1e18_per_ohm_m_s": {"best conducting": {"300 K": 0.0012, "600 K": 0.26, "900 K": 2.1}, "second": {"300 K": 0.00048, "600 K": 0.076, "900 K": 0.46}, "third": {"300 K": 0.00019, "600 K": 0.031, "900 K": 0.2}}, "undoped_carriers_of_each_sign_per_cm3": {"300 K": 5200000000000000.0, "600 K": 1.2e+18, "900 K": 1e+19}, "fermi_level_below_the_valence_band_top_eV": {"300 K": [-0.1, -0.03, 0.05, 0.22], "600 K": [-0.22, -0.13, 0.0, 0.2], "900 K": [-0.24, -0.21, -0.06, 0.17]}, "conductivity_mass_in_electron_masses": {"300 K": [0.84, 0.84, 0.89, 1.5], "600 K": [1.0, 1.0, 1.1, 1.7], "900 K": [1.3, 1.3, 1.4, 1.9]}, "seebeck_mass_in_electron_masses": {"300 K": [1.2, 1.2, 1.2, 1.3], "600 K": [1.2, 1.2, 1.2, 1.4], "900 K": [1.3, 1.3, 1.3, 1.4]}, "highest_power_factor_over_relaxation_time_1e10_W_per_m_K2_s": {"300 K": 6.2, "600 K": 14, "900 K": 21}, "doping_at_that_power_factor_per_cm3": {"300 K": 9e+19, "600 K": 2e+20, "900 K": 5e+20}, "seebeck_coefficient_at_that_power_factor_microvolt_per_K": {"300 K": 147, "600 K": 157, "900 K": 160}, "gap_of_these_bands_eV": 0.44}, "ground_state": {"method": "r²SCAN+rVV10", "program": "dft", "energy_above_hull_meV_per_atom": 59, "magnetic_order": "none"}, "notes_on_the_results": {"notes": ["The undoped crystal's own electrons and holes change the coefficient by 10 μV/K or more up to 10¹⁹ per cm³ at 600 K and up to 10²⁰ at 900 K, and the second set's often at heavier doping and lower temperature too. Those values, of which some even have their sign reversed, hang on the gap, and on giving electrons and holes the same relaxation time. r²SCAN usually makes a gap too narrow. HSE06 gives these bands a gap of 0.74 eV.", "The bands have a gap of 0.44 eV, against a gap of 0.45 eV without spin–orbit coupling.", "Within 0.3 eV of their top, the valence bands have maxima at the zone-boundary point k = (0.5, 0, 0) (one valley). Here k is in the reciprocal axes of the conventional cell. Valleys with a barrier of under 15 meV between them count as one.", "The remaining notes are on the crystal's structure and ground state.", "The crystal's relaxation moved far from the starting structure.", "Another structure of this formula, one built by analogy with a form of Bi₂Te₂S, in space group R-3m, whose strongest bonds, judged by their lengths, form layers, lies 28 meV per atom below the crystal.", "In r²SCAN+rVV10, a gap as narrow as this crystal's is often half the real one, or less."]}, "run_times": {"this_property": ["r²SCAN single point (10 atoms, 36 k-points): 9 s on 4 vCPUs (AMD EPYC).", "r²SCAN single point (10 atoms, 144 k-points): 13 s on 16 vCPUs (AMD EPYC).", "r²SCAN single point with band energies, 2 runs (10 atoms, 80 k-points): 10 s (bands at 52 k-points) and 11 s (bands at 240 k-points) on 16 vCPUs (AMD EPYC).", "r²SCAN single point with band energies (10 atoms, 80 k-points, bands at 15 k-points): 17 s on 4 vCPUs (AMD EPYC).", "r²SCAN+SOC single point with band energies, 3 runs (10 atoms, 72 k-points): from 35 s (bands at 74 k-points) to 99 s (bands at 270 k-points) on 16 vCPUs (AMD EPYC), summing to 3.3 min.", "BoltzTraP2, band interpolation and Boltzmann transport (10 atoms, 8 bands, 504 irreducible k-points): 5 s on 4 vCPUs (AMD EPYC).", "BoltzTraP2, band interpolation and search for valleys (10 atoms, 8 bands, 504 irreducible k-points): 4 s on 4 vCPUs (AMD EPYC).", "Together these used 65 vCPU-minutes."]}}